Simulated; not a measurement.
{"formula": "Al2Si2O7", "space_group": "C2/m", "property": "point defect", "of": {"defect": "interstitial Al"}, "method": {"name": "r²SCAN supercell at one k-point, searched from several starting structures in PBEsol, corrected for its size, and set against HSE06's band edges", "program": "VASP 6.6.1, with our DFT code for the band edges and the permittivity, and pydefect 0.10.1 for the correction"}, "notes": ["Charges from +3 to +1 were calculated, in a supercell of 88 atoms whose images lie 9.7 Å apart. There, at one mean-value k-point, away from Γ, VASP relaxed eight defect structures with PBEsol, and then, with r²SCAN, the best at each charge that the defect held. A relaxation stops, often at its first step in the second functional, once it is predicted to gain under 4 meV more in the first or 8 meV in the second, and that gain is counted. One that runs out of steps may have up to 50 meV left. The size correction (after Kumagai and Oba) uses a static permittivity of 7.7 to 18.7 by axis.", "Only its likeliest places were calculated, so a lower one may have been missed. Only the nearest neighbours are listed, so longer bonds may be left out.", "The remaining notes are on the crystal's structure and ground state.", "The gap in r²SCAN is typically 20 to 30% too narrow, by our tests."], "caution": "Some of these results are doubtful; see the notes after them.", "structure": {"cell": {"a": 6.014, "b": 7.963, "c": 4.63, "beta": 104.07}, "sites": [["Al", "4g", 0, 0.3137, 0], ["Si", "4i", 0.233, 0, 0.4004], ["O", "2c", 0, 0, 0.5], ["O", "4i", 0.413, 0, 0.7333], ["O", "8j", 0.2307, 0.1702, 0.2038]], "relaxed_in": "r²SCAN", "starting_structure": "a calculated one from the Open Quantum Materials Database"}, "values": {"stable_charges": null, "transition_levels": null, "formation_energy_with_fermi_level_at_valence_band_top_eV": null, "formation_energy_with_fermi_level_in_mid_gap_eV": null}, "ground_state": {"method": "r²SCAN", "program": "our DFT code", "energy_above_hull_meV_per_atom": 81, "magnetic_order": "none"}, "notes_on_the_results": {"notes": ["The perfect crystal gains by a distortion that a defect or a carrier set off in another calculation, so it is probably unstable at 0 K, and these numbers are for the undistorted form.", "The band edges are HSE06's, by our DFT code, 7.3 eV apart. Aligned by the mean electrostatic potential, HSE06's valence-band top lies 0.89 eV below r²SCAN's, and its conduction-band bottom 0.18 eV above r²SCAN's, whose gap is 6.23 eV with the supercell's settings. Unless it is said below, a deep level stays put while those edges move, so its depth changes by that edge's shift.", "The defect's levels aren't settled, since at a charge of +1 the whole cell rearranged. Started from the same rearrangement, the perfect supercell gains nothing that matters in PBEsol, so the rearrangement is the defect's own, and reaches too far for this cell.", "The study goes on without counting those runs of the defect, so none of the numbers below is settled. As the Fermi level rises through the gap, the defect's charge goes from +3 to +1, then 0. (+3/+1) lies 4.68 eV above the valence-band top and 2.61 eV below the conduction-band bottom. It takes more than one electron at once (negative U), and there the charge +2 lies 0.68 eV higher. (+1/0) is shallow: no deeper state of its electron was found, and a hydrogen-like model with a calculated band mass of 0.43 free-electron masses binds it by roughly 0.046 eV.", "At a charge of +3, it has 6 O at 1.85 to 2.05 Å. At a charge of +1, it has 4 O at 1.81 to 1.99 Å, and 2 Al atoms have moved 0.5 to 0.7 Å away from it.", "Formation energy, not settled: 2.22 eV with the Fermi level in mid-gap (−8.72 eV at the valence-band top and 7.89 eV at the conduction-band bottom), under the conditions of growth that favour the defect most, with a chemical potential, counted from the element at 0 K, of −1.50 eV for Al, in equilibrium with elemental Si, solid SiO₂ from the Materials Project and solid Al₂SiO₅ from the Materials Project. Under the conditions that favour it least, it costs 5.15 eV more. Where the energy is below zero, the defect would form until it had moved the Fermi level. These energies put the crystal 81 meV per atom above its competing phases of other formulas, so it is taken as level with them, which narrows the chemical potentials' range or fixes them.", "At a charge of +1 at least one starting structure didn't settle, or rearranged the whole cell, and is left out. No run was made at a charge of 0, so a deeper state there isn't ruled out. No run was made at a negative charge, since the search stops where PBEsol shows no level of the defect's own for more electrons, so such a state isn't ruled out. No search was made for a distortion that traps its electron on the host's atoms, and one so light is taken to stay free.", "These further numbers aren't settled. Another state at a charge of +1 isn't counted, since the whole cell rearranged. If it is counted, then by r²SCAN's own states, at +3, +2 and +1, (+3/+1) lies 2.81 eV below the conduction-band bottom.", "The remaining notes are on the crystal's structure and ground state.", "Another structure of this formula, one from the Materials Project in space group C2/c, lies 73 meV per atom below the crystal."], "on_the_method": {"known_error": "This sort of defect wasn't checked systematically, but donors' levels deeper than 0.1 eV were 0.4 eV from measured ones on average, and anion vacancies' 0.6 eV; formation energies were 0.5 eV off for Schottky and Frenkel pairs, nearly all in halides, and a like calculation of neutral oxygen vacancies was 0.8 eV off."}}, "run_times": {"this_property": ["Our DFT code, r²SCAN single point (11 atoms, 80 k-points): 5 s on 4 vCPUs (AMD EPYC).", "Our DFT code, HSE06 single point with band energies (11 atoms, 48 k-points, bands at 1 k-point): 17 s on 16 vCPUs (AMD EPYC).", "Our DFT code, r²SCAN single point with band energies (11 atoms, 192 k-points, bands at 4 k-points): 8 s on 4 vCPUs (AMD EPYC).", "Our DFT code, r²SCAN DFPT Γ-point phonons, permittivity and Born charges with their ground state (11 atoms, 80 k-points, further k-points of its own for the field's response): 12 s on 16 vCPUs (AMD EPYC).", "pydefect, finite-size charge corrections, 12 runs: 2 to 3 s each on 4 vCPUs (AMD EPYC), summing to 29 s.", "Its runs, timed or not, include those on the perfect crystal, and any on an element, but not those behind its hull of competing phases."]}}